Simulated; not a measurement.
{"formula": "Sc2ZrZn6", "space_group": "P6/mmm", "property": "magnetic ground state among collinear orders", "method": {"name": "r²SCAN", "program": "dft", "known_error": "On metals with no moment on V to Ni or in an f shell in our tests, it told rightly whether a magnet has a net moment or is an antiferromagnet in 4 of 7, gave moments to 7 of 18 that have no magnetic order, and made weak magnets' moments several times too large. Its competing phases and elements may have used any of our builds. Put on one zero, their energies agreed within 0.13 meV per atom in nine of ten, but about one magnetic run in fifty ended in another state."}, "notes": ["The moments are spins alone, and a site's is that within a sphere whose radius is about 0.4 of its atom's shortest bond."], "caution": "Some of these results are doubtful; see the notes after them.", "structure": {"cell": {"a": 7.459, "c": 3.188}, "sites": [["Sc", "2c", "1/3", "2/3", 0], ["Zr", "1a", 0, 0, 0], ["Zn", "6k", 0.3336, 0, 0.5]], "relaxed_in": "r²SCAN", "starting_structure": "a calculated one from the Alexandria database"}, "values": {"magnetic_order": "ferromagnetic", "kind_of_order_is_decided_in_this_method": true, "net_moment_μB_per_formula_unit": 0.93, "magnetisation_T": 0.071, "site_moments_μB": {"Sc": 0.09, "Zr": 0.34}, "spin_polarisation_at_fermi_level_percent": -2, "list_of_orders": [{"order": "parallel spins", "energy_meV_per_magnetic_atom": 0}, {"order": "no moments", "energy_meV_per_magnetic_atom": 12.3}, {"order": "spins opposed in 2/3 of the Zr–Zr pairs at 7.45 Å", "energy_meV_per_magnetic_atom": 14.7}]}, "ground_state": {"method": "r²SCAN", "program": "dft", "energy_above_hull_meV_per_atom": 9}, "notes_on_the_results": {"notes": ["By their coarse meshes of k-points, the list's energies can be several meV off.", "The polarisation is averaged over about 0.1 eV, and is negative since it favours the minority spin.", "DFT often gives a metal weak moments that the real one lacks, so this one's may not be real.", "This is the lowest state found from six collinear starts. The list's distances and energies, per Zr, are from rougher runs with fewer k-points, on the structure relaxed from parallel spins. With the two compared states relaxed and with the full k-points, the best other state lies 20 meV per Zr higher."]}}